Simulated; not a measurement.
{"step": "NH2* + O* → NH* + OH*", "face": "θ-CuAl₂(101)", "about": "Part of a network of reactions for the thermal atomic layer deposition of CuAl2 on itself. The slab was cut from the crystal at rev-vdW-DF2's lattice (a = 6.044, c = 4.870 Å), and is 6.3 Å thick, with its lowest 42% of atoms held and Al and Cu outermost. In rev-vdW-DF2 its surface energy is 20% above that of the lowest face that was tried, (001), at chemical potentials midway between those of the film's equilibria with its two neighbouring solids. In rev-vdW-DF2's tests of this slab with Cl, CO and an adatom, a finer k-mesh than the energies' moved an energy of adsorption by up to 0.03 eV (2.5%), a wider cell (where the site was the same) by 0.01 eV (1.1%), and more held layers by 0.11 eV (10.4%), where the percentages are of those energies' mean size. By rev-vdW-DF2's static energies this ending would take up more Al even at the film's Al-poor limit, so a lone fragment here binds to a face that would probably be partly covered. The film is taken to be this form of the crystal, though it may grow in another, or be amorphous.", "method": "Plane-wave PAW DFT in our DFT code. rev-vdW-DF2 made the structures and vibrations, from starts that learned potentials proposed, and r²SCAN+rVV10, optB88-vdW and RPBE are single points on those structures. optB88-vdW is close kin to rev-vdW-DF2, so their agreement shows little, and RPBE has no dispersion, so it binds large fragments too weakly. A star marks what is adsorbed. Each fragment is alone in its cell on a clean face, where a film that grows is crowded and rough. Energies are electronic, with no zero-point energy unless they say so. The slab is Al48Cu24, with its lowest 30 atoms held, in a cell of 1.41 nm² by 22.5 Å, with a dipole correction. Its k-mesh is 2×2 shifted for structures and 3×3 shifted for energies, which are extrapolated from a Gaussian smearing of 0.2 eV. Each energy had a search for lower electronic states. rev-vdW-DF2's also tested for a magnet, and the other methods have spin only where it found one. Wavenumbers are with the slab held still, so by the reduced mass the stretch of a bond to one of its atoms is too low, by up to about half where that atom is much the lighter. Reactants and products are each at their lowest found, and apart, from runs that aren't among those timed here. Atoms count as bonded within 1.22 times the sum of their covalent radii plus 0.1 Å, and hollows of different stacking aren't told apart.", "search": "The learned potential PET-MAD began 18 scans and 40 guesses with the bonds half made, and refined the lowest, which it also tried at 24 other places. Another learned potential climbed from 32 copies of the lowest tops. DFT tried 3 of the lowest paths, and a lower one may exist. Moves between sites and conformers are taken to be faster than the step. One calculator jumped between all these structures, which is the likely cause of any warning on its trajectory's energy.", "known_errors": ["Against 15 barriers of small molecules on Ru, Rh, Ir and NiAl, derived from measurements (three are those of functionals that match molecular beams, one of them RPBE), the mean absolute error was 0.41 eV (46% of the mean size) in rev-vdW-DF2, 0.50 (55%) in r²SCAN+rVV10, 0.35 (39%) in optB88-vdW and 0.16 (18%) in RPBE. On average rev-vdW-DF2 put the 7 from the gas 0.56 eV (77%) too low, the 5 splittings on the surface 0.29 eV (31%) too low and the 3 recombinations 0.28 eV (22%) too high. In rev-vdW-DF2, 29 differences between them of over 0.2 eV (0.87 on average) were 58% off, and 86% had the right sign. So rev-vdW-DF2 missed our pass mark (0.2 eV and 25%, with differences under 50% off and 85% right in sign). RPBE met it. Trends between faces are barely tested. No measured case had a halogen, a precursor or a large ligand, or was on Mo or a silicide.", "A random 162 steps were searched again on PET-MAD alone, about three times as hard and from another seed. In rev-vdW-DF2 its top was over 0.1 eV lower (about 14% of a typical barrier) in 24, and that much higher in 11. Only 10 of the lower ones were converged saddles that lead to the products, and those were at most 0.5 eV lower.", "As a test of the program alone, VASP made r²SCAN+rVV10 single points on the same structures for 1099 steps of smaller fragments without spin. Its barriers differed from our DFT code's by a mean 0.004 eV (0.6% of their mean size), and by at most 0.03."], "outcome": "The top is a saddle that was converged on DFT's forces, with a negative curvature along its mode. DFT relaxations from its two sides gave the structures before and after it. Those could stop at 0.05 eV/Å, so either may be a shelf and no true minimum.", "top_above_the_reactants_eV": {"rev-vdW-DF2": 1.34, "r²SCAN+rVV10": 1.56, "optB88-vdW": 1.36, "RPBE": 1.45, "range": "0.22 eV, 15% of their mean size (0.22 eV without RPBE)"}, "reaction_energy_eV": {"rev-vdW-DF2": 0.74, "r²SCAN+rVV10": 0.83, "optB88-vdW": 0.8, "RPBE": 0.46, "range": "0.37 eV, 52% of their mean size (0.09 eV without RPBE)", "signs": "agree"}, "rates": {"about": "By transition-state theory, at kT/h over the highest in free energy of the top and the two sides, with no tunnelling, diffusion or count of equivalent paths. Where two fragments meet, a constant is per site, and is to be multiplied by both coverages. The adsorbate's atoms vibrate harmonically on a rigid slab, with imaginary modes and those under 50 cm⁻¹ raised to that, which understates the entropy of what is loosely bound.", "°C": [200, 300, 400], "forward": {"rev-vdW-DF2_zero_point_change_to_the_top_eV": -0.1, "rev-vdW-DF2_prefactor_over_the_top_at_300_°C_per_s": "3.0e+12", "log10_rate_constant_per_s": {"rev-vdW-DF2": [-0.7, 1.6, 3.2], "r²SCAN+rVV10": [-3.1, -0.4, 1.5], "optB88-vdW": [-1.0, 1.4, 3.0], "RPBE": [-1.9, 0.6, 2.4], "range": [2.4, 2.0, 1.7], "range_without_RPBE": [2.4, 2.0, 1.7]}}, "backward": {"rev-vdW-DF2_zero_point_change_to_the_top_eV": -0.06, "rev-vdW-DF2_prefactor_over_the_top_at_300_°C_per_s": "1.7e+12", "log10_rate_constant_per_s": {"rev-vdW-DF2": [6.5, 7.5, 8.2], "r²SCAN+rVV10": [5.1, 6.3, 7.2], "optB88-vdW": [6.9, 7.8, 8.5], "RPBE": [2.4, 4.1, 5.3], "range": [4.5, 3.7, 3.2], "range_without_RPBE": [1.8, 1.5, 1.3]}}}, "in_rev-vdW-DF2": {"apart": {"NH2*": "N to 1 Al and 1 Cu", "O*": "O to 3 Al", "NH*": "N to 2 Al and 1 Cu", "OH*": "O to 1 Al and 1 Cu"}, "along_the_path": {"before": {"eV_against_the_top_on_the_structures_mesh": -1.36, "parting_N1–H3_Å": 1.03, "forming_H3–O4_Å": 2.9, "bonded": "N to 2 Al; O to 4 Al"}, "top": {"eV_against_the_top_on_the_structures_mesh": 0.0, "parting_N1–H3_Å": 1.61, "forming_H3–O4_Å": 1.08, "bonded": "N to 2 Al; O to 3 Al"}, "after": {"eV_against_the_top_on_the_structures_mesh": -0.05, "parting_N1–H3_Å": 2.1, "forming_H3–O4_Å": 1.0, "bonded": "N to 2 Al and 1 Cu; O to 3 Al"}}, "at_the_top": {"bonds_to_the_slab_Å": {"N1–Al(s)": [1.9, 1.96], "O4–Al(s)": [1.89, 1.98, 2.08]}, "own_bonds_Å": {"N1–H2": 1.03, "H3–O4": 1.08}, "bader_charge_e": -2.51, "bader_charges_e": {"N1": -1.76, "H2": 0.35, "H3": 0.57, "O4": -1.66}, "work_function_eV": {"clean": 4.6, "with_it": 4.36}, "largest_move_of_a_slab_atom_Å": 0.49, "wavenumbers_cm-1": "161i 239 339 406 432 490 638 884 1125 1188 1744 3354", "structure_Å": "N1 0.00 0.00 0.84; H2 0.04 -0.07 1.87; H3 0.03 1.54 0.37; O4 0.03 2.43 -0.24; Al(s) 1.53 -0.44 -0.29; Al(s) -1.66 -0.05 -0.07; Al(s) 0.86 1.73 -1.90; Al(s) -1.52 3.51 -0.37; Al(s) 1.47 3.91 0.01"}}, "run_times": ["a search for a fragment's poses with the learned potential PET-MAD (75 atoms): 115 s on 16 vCPUs (AMD EPYC).", "a search for a step's saddles with the learned potential PET-MAD (76 atoms): 413 s on 16 vCPUs (AMD EPYC).", "rev-vdW-DF2 search for a saddle and its ends in our DFT code, with the learned potential PET-MAD choosing the steps, 2 runs (76 atoms): 421 to 1,283 s each on 16 vCPUs (AMD EPYC, Intel Xeon).", "rev-vdW-DF2 relaxation of a slab in our DFT code (72 atoms): 53 s on 16 vCPUs (Intel Xeon).", "rev-vdW-DF2 single point on a slab in our DFT code, with a search for lower electronic states, 3 runs (72 to 76 atoms): 18 to 276 s each on 16 vCPUs (AMD EPYC, Intel Xeon).", "r²SCAN+rVV10 single point on a slab in our DFT code, with a search for lower electronic states, 2 runs (72 to 76 atoms): 152 to 217 s each on 16 vCPUs (Intel Xeon).", "optB88-vdW single point on a slab in our DFT code, with a search for lower electronic states, 2 runs (72 to 76 atoms): 28 to 89 s each on 16 vCPUs (AMD EPYC, Intel Xeon).", "RPBE single point on a slab in our DFT code, with a search for lower electronic states, 2 runs (72 to 76 atoms): 21 to 29 s each on 16 vCPUs (AMD EPYC).", "searches for saddles and their ends with a learned potential, and not DFT (76 atoms): 11 s on one shared H100.", "rev-vdW-DF2 force constants of an adsorbate by finite differences in our DFT code (76 atoms): 367 s on 16 vCPUs (Intel Xeon)."]}